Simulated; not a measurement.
{"formula": "Sc2AlGe", "space_group": "P2_1/m", "property": "orbital make-up of the electronic states", "method": {"name": "r²SCAN, with Löwdin's projections of the states", "program": "our DFT code", "known_error": "In our tests on 61 crystals, our DFT code and VASP agreed within 0.05 eV on a centre and 1 point on a share nine times in ten, but another choice of orbitals often changes a share by 10 to 60% of itself, and typically moves a centre by 0.1 eV, or by 0.3 for an early metal's d and 0.7 for a metal's p."}, "notes": ["Our DFT code projects the states on free atoms' orbitals, made orthogonal by Löwdin's method, and our own script averages over energy, so counts and shares are approximate.", "A shell's centre is the mean energy of the middle 80% of its filled states, over all its element's atoms, and its marks are the means around their 10% and 90% points. Its count includes its share of the bonds, so a formally empty shell has one too.", "Energies are from the Fermi level, and states are counted down to −17 eV. A shell may have gaps between its marks, so its centre is a mean and needn't be a level. Weight in a distant band can pull a mark far out, and the centre too.", "Densities of states are of both spins, and are converged to about 5%, except beside narrow peaks and in dips. Those at the Fermi level are averaged over about 0.1 eV, so beside a steep edge they take in its tail.", "The rest of the states lies in shells that aren't named, such as most elements' outer s, or in no orbital, as between the atoms. Most metals' empty p shells aren't projected on, so their neighbours' counts and shares take in part of that weight.", "The d shell of Sc is wide enough to take in part of the neighbours' states, so its weight in the filled states and at the Fermi level can be too high."], "structure": {"cell": {"a": 5.51, "b": 3.82, "c": 7.972, "beta": 107.43}, "sites": [["Sc", "2e", 0.1939, 0.25, 0.4235], ["Sc", "2e", 0.7145, 0.25, 0.9352], ["Al", "2e", 0.6238, 0.25, 0.2925], ["Ge", "2e", 0.1327, 0.25, 0.7944]], "relaxed_in": "r²SCAN", "starting_structure": "a calculated one from the Alexandria database"}, "values": {"filled_shells": {"Sc 3d": {"electrons_per_atom": 1.8, "centre_eV": -1.45, "lower_mark_eV": -4.9, "upper_mark_eV": -0.2}, "Al 3p": {"electrons_per_atom": 2.5, "centre_eV": -2.37, "lower_mark_eV": -7.5, "upper_mark_eV": -0.6}, "Ge 4s": {"electrons_per_atom": 1.3, "centre_eV": -8.87, "lower_mark_eV": -10.0, "upper_mark_eV": -4.5}, "Ge 4p": {"electrons_per_atom": 3.3, "centre_eV": -2.83, "lower_mark_eV": -5.4, "upper_mark_eV": -1.2}}, "states_at_the_fermi_level_per_eV_per_atom": 0.6, "mean_states_per_eV_per_atom_in_ranges_from_the_fermi_level": {"−1.5 to 0 eV": 0.64, "−0.3 to 0 eV": 0.69, "0 to 0.3 eV": 0.54, "0 to 1.5 eV": 0.55}, "shares_at_the_fermi_level_percent": {"Sc 3d": 76, "Al 3p": 11, "Ge 4p": 6, "the rest": 6}, "states_at_the_fermi_level_per_eV_per_atom_of_its_element": {"Sc 3d": 0.91, "Al 3p": 0.27, "Ge 4s": 0.008, "Ge 4p": 0.15}}, "ground_state": {"method": "r²SCAN", "program": "our DFT code", "energy_above_hull_meV_per_atom": 83, "magnetic_order": "none"}, "notes_on_the_results": {"notes": ["Within 1.5 eV of the Fermi level the density of states, per eV and atom and averaged over about 0.1 eV, is highest (0.92) at −1.05 eV. It stays above half of that from −1.28 to −0.73 eV. Within 1.5 eV of the Fermi level it is lowest (0.39) at −0.65 eV."]}, "run_times": {"this_property": ["Our DFT code, r²SCAN single point with density of states (8 atoms, 315 k-points, 1,989-point k-mesh for the density of states): 54 s on 16 vCPUs (Intel Xeon)."]}}